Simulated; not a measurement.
{"title": "On amorphous ZrF₄, one Zr atom takes 4 NMe₂ in exchange for the surface's halide", "sort": "ligand exchange", "process": "A model of a step in thermal atomic layer etching. Materials and reagents are varied systematically, so this pair needn't be a known or workable etch.", "surface": "amorphous ZrF₄. The reacting atom is one of the top Zr atoms, chosen for its low coordination. It starts with 6 F as neighbours, of which 1 F is terminal.", "notation": "Each energy is that of its equation's right side less the left, so it's negative where energy is released. What isn't in square brackets is a gas. NMe₂ is dimethylamide.", "series": [{"series": "On fluorides and fluorinated surfaces, a metal atom takes 4 NMe₂ in exchange for the surface's halide", "what_changes": "the surface", "here": "amorphous ZrF₄"}, {"series": "On surfaces of ZrF₄, a metal atom takes 4 NMe₂ in exchange for the surface's halide", "what_changes": "the face or the site", "here": "amorphous ZrF₄"}, {"series": "On amorphous ZrF₄, one Zr atom takes 4 of an anionic ligand in exchange for the surface's halide", "what_changes": "the ligand", "here": "NMe₂"}, {"series": "On amorphous ZrF₄, one Zr atom takes one NMe₂ after another", "what_changes": "their number", "here": 4}, {"series": "On fluorides and fluorinated surfaces, a metal atom takes as many NMe₂ as its valence", "what_changes": "the surface", "here": "amorphous ZrF₄"}], "method": {"slab": "The slab is the lowest of 16 melts that were quenched within about 25 ps by the learned potential PET-MAD with D3(BJ). Both its sides were relaxed in r²SCAN+rVV10 before its lowest atoms were held. For this record DFT relaxed all but the 29 held atoms of the slab's 105 (Zr₂₁F₈₄), in a periodic cell of 11.80 by 11.80 Å at 90° (1.39 nm²) that is 32.5 Å high.", "dft": "Plane-wave PAW DFT in our DFT code, with a cutoff of 570 eV (around which the plane waves fade out), the Γ point alone, Gaussian smearing of 0.02 eV and a dipole correction. Each gas is one molecule in a box, at the same cutoff. Structures were converged on r²SCAN+rVV10's own forces, to 0.03 eV/Å unless a doubt says otherwise, by our optimiser, in which a learned potential only chooses the next point. Each energy is then a single point with a search for lower electronic states, magnetic ones included. The values in HSE06-D3(BJ), rev-vdW-DF2, RPBE and ωB97M-V are such single points on r²SCAN+rVV10's structures, and not those methods' own minima or saddles. RPBE has no dispersion term, so can put a state that dispersion binds, as it does a large adsorbed molecule, far too high.", "search": "Each changed surface was searched with the potential PET-MAD-S 1.6, learned from r²SCAN without spin, with D3(BJ) added, in 480 to 768 relaxations from random starts, short hot dynamics, ligands placed anew and hops of anions. Only forms in which every ligand is whole and bonded to the reacting atom, and no other metal atom has moved by over 1.6 Å, were counted. Those counts include a deeper search, from new starts and with more moves of anions, for the surface with 3 NMe₂ on its Zr atom and 3 F fewer, the surface with 4 NMe₂ on its Zr atom and 4 F fewer and the surface without its Zr atom and 4 F. More starts were then made from these states' forms and their relatives' (with other ligands, or more or fewer, on this slab or a like one), and most were first relaxed and ranked with a second learned potential. Such a start led DFT to the given form of [the surface with 4 NMe₂ on its Zr atom and 4 F fewer]. This record's counts and times leave out that ranking, and the starts that weren't kept. Molecules' shapes and spins were searched with the learned potential OrbMol-v2. DFT relaxed the lowest one or few of each, and its own lowest is given. A lower form may exist."}, "known_errors": ["This sort missed our check against the temperatures at which chlorosilanes and TiCl₄ begin to etch fluoride powders, which tests only an order. Over 17 cases, the energy of an atom's whole removal from one flat face in r²SCAN+rVV10 put 28 of 38 like pairs (74%) in the measured order, where the mark was 75% and chance gives 50%. Those cases rest on seven slabs, and no other ligand or sort of surface was tested.", "Those repeats were made without any deeper search. On halides, slabs with 1.5 to 2.1 times the atoms changed 12 cases' energies by 0.076 eV on average (2.1% of their mean size), and by at most 0.22. VASP, on the same structures and where it found the same total moments, changed 26 cases' energies by 0.035 eV on average (1.3% of their mean size), and by at most 0.18. A finer k-mesh changed 24 cases' energies by 0.007 eV on average (0.2% of their mean size), and by at most 0.08.", "With two or more ligands on the atom, one search alone can miss a far lower form. ", "Molecules and crystals passed our check of the changes between like cases, against measured or tabulated enthalpies, which include the vibrations that these energies lack. r²SCAN+rVV10's mean errors, with their shares of the enthalpies' mean size, were 0.17 eV (5%) for 19 sublimations of halides, 0.10 eV (9%) for 13 gaseous dimers and adducts, 0.31 eV (33%) for 9 gas reactions that each exchange two to four F for Cl (half of it from InF₃ alone) and 0.33 eV (35%) for 4 reactions that form gaseous acetylacetonates. In the first two groups its values mostly lie above the enthalpies. On r²SCAN+rVV10's structures the four shares were 4, 8, 50 and 52% in HSE06-D3(BJ); 11, 10, 39 and 46% in rev-vdW-DF2; 43, 42, 41 and 53% in RPBE; 4, 5, 35 and 24% in ωB97M-V.", "Energies are electronic ones, extrapolated to no smearing, with no zero-point, thermal or entropy terms and no spin–orbit coupling. They hold for this slab and coverage, and the slab's size wasn't varied for this case.", "These are differences between minima. No barrier was calculated, nor any decomposition of the ligands, and each gas is the one written molecule, though some would condense or form larger ones."], "doubts": ["An amorphous surface has many unlike sites, and this is one site of one small model."], "values": [{"quantity": "energy to take up the last ligand from its acid", "definition": "[the surface with 3 NMe₂ on its Zr atom and 3 F fewer] + HNMe₂ → [the surface with 4 NMe₂ on its Zr atom and 4 F fewer] + HF", "eV": {"r²SCAN+rVV10": 1.72, "HSE06-D3(BJ)": 1.82, "rev-vdW-DF2": 1.84, "ωB97M-V": 1.68}}, {"quantity": "energy for the atom to leave with its ligands", "definition": "[the surface with 4 NMe₂ on its Zr atom and 4 F fewer] → [the surface without its Zr atom and 4 F] + Zr(NMe₂)₄", "eV": {"r²SCAN+rVV10": 2.96, "HSE06-D3(BJ)": 2.67, "rev-vdW-DF2": 2.25, "ωB97M-V": 3.02}}, {"quantity": "energy for the atom to leave as its plain halide", "definition": "[the starting surface] → [the surface without its Zr atom and 4 F] + ZrF₄", "eV": {"r²SCAN+rVV10": 2.97, "HSE06-D3(BJ)": 2.73, "rev-vdW-DF2": 2.39, "ωB97M-V": 2.97}}, {"quantity": "energy of the whole removal from this site", "definition": "[the starting surface] + 4 HNMe₂ → [the surface without its Zr atom and 4 F] + Zr(NMe₂)₄ + 4 HF", "eV": {"r²SCAN+rVV10": 7.89, "HSE06-D3(BJ)": 7.36, "rev-vdW-DF2": 7.09, "RPBE": 6.67, "ωB97M-V": 7.9}, "agreement": "The 4 methods with dispersion agree on the sign, and span 0.81 eV, or 10% of r²SCAN+rVV10's value. RPBE, without dispersion, has the same sign as r²SCAN+rVV10."}, {"quantity": "energy to take up the last ligand from another reagent", "definition": "[the surface with 3 NMe₂ on its Zr atom and 3 F fewer] + Ga(NMe₂)₃ → [the surface with 4 NMe₂ on its Zr atom and 4 F fewer] + GaF(NMe₂)₂", "eV": {"r²SCAN+rVV10": 0.99, "HSE06-D3(BJ)": 1.14, "rev-vdW-DF2": 1.15, "ωB97M-V": 0.98}}, {"quantity": "energy of the whole removal from this site by that reagent", "definition": "[the starting surface] + 4 Ga(NMe₂)₃ → [the surface without its Zr atom and 4 F] + Zr(NMe₂)₄ + 4 GaF(NMe₂)₂", "eV": {"r²SCAN+rVV10": 4.95, "HSE06-D3(BJ)": 4.63, "rev-vdW-DF2": 4.33, "ωB97M-V": 5.11}}], "notes": ["In the search for the surface with 3 NMe₂ on its Zr atom and 3 F fewer, the learned potential met a form 0.80 eV below its own lowest, in which a ligand broke up or bonded to another atom than a metal's, and which DFT didn't calculate. That form was passed over, so the state may be metastable.", "With 3 NMe₂, the Zr atom has moved 2.7 Å from its site.", "With 4 NMe₂, the Zr atom has moved 3.0 Å from its site."], "states": {"about": "All of these are r²SCAN+rVV10's, unless a key names another method. An atom's number is its place in the cell, and a bonded neighbour is any atom within about 1.3 times the sum of the covalent radii. A slab's gap and edges are those of the whole thin slab at its k-points, surface states and underside included, so they aren't the material's own. Where a molecule has no bound empty level, its LUMO is a state of its box. The dipole is the whole cell's, and is positive where its positive end is on top. Numbers differ from state to state. Positions are those of the reacting atom, its ligands and their bonded neighbours, or of the atoms around a vacancy, with the vacuum along +z.", "each": [{"state": "the starting surface", "formula": "Zr₂₁F₈₄", "bonded_neighbours_Å": {"Zr91": "F26 1.87, F61 2.02, F31 2.03, F56 2.04, F35 2.05, F71 2.12"}, "bonds_that_tie_it_to_the_surface_Å": {"Zr91": [2.02, 2.03, 2.04, 2.05, 2.12]}, "bader_charges_e": {"Zr91": 2.89}, "gap_eV": {"r²SCAN+rVV10": 5.57, "HSE06-D3(BJ)": 7.06}, "band_edges_from_the_vacuum_eV": {"r²SCAN+rVV10": {"highest_filled": -10.66, "lowest_empty": -5.09}, "HSE06-D3(BJ)": {"highest_filled": -11.84, "lowest_empty": -4.78}}, "dipole_e_Å": -0.31, "positions_Å": "F26 0.28 5.49 17.56; F31 -1.58 5.10 15.17; F35 2.39 5.20 15.39; F56 0.40 7.38 15.39; F61 0.55 3.36 15.47; F71 0.56 5.50 13.59; Zr91 0.37 5.36 15.69"}, {"state": "the surface with 3 NMe₂ on its Zr atom and 3 F fewer", "formula": "Zr₂₁C₆H₁₈N₃F₈₁", "other_starts_relaxed_by_dft_lie_higher_by_eV": [0.11, 0.19, 0.23, 1.18, 1.3], "bonded_neighbours_Å": {"Zr88": "N112 2.01, N121 2.03, N103 2.40, F33 2.16, F54 2.16, F20 2.29"}, "bonds_that_tie_it_to_the_surface_Å": {"Zr88": [2.16, 2.16, 2.29]}, "ligands'_bonds_to_metal_atoms_Å": ["NMe₂: N103–Zr88 2.40, N103–Zr92 2.19", "NMe₂: N112–Zr88 2.01", "NMe₂: N121–Zr88 2.03"], "rise_from_its_starting_place_Å": 0.76, "bader_charges_e": {"Zr88": 2.52, "N103": -1.28, "N112": -1.26, "N121": -1.24, "sum over the ligands": -1.44}, "gap_eV": {"r²SCAN+rVV10": 1.89, "HSE06-D3(BJ)": 2.82}, "dipole_e_Å": 0.78}, {"state": "the surface with 4 NMe₂ on its Zr atom and 4 F fewer", "formula": "Zr₂₁C₈H₂₄N₄F₈₀", "other_starts_relaxed_by_dft_lie_higher_by_eV": [0.57, 0.67, 0.68, 0.68], "bonded_neighbours_Å": {"Zr87": "N129 2.03, N102 2.04, N111 2.42, N120 2.55, F34 2.16, F41 2.23"}, "bonds_that_tie_it_to_the_surface_Å": {"Zr87": [2.16, 2.23]}, "ligands'_bonds_to_metal_atoms_Å": ["NMe₂: N102–Zr87 2.04", "NMe₂: N111–Zr87 2.42, N111–Zr91 2.19", "NMe₂: N120–Zr82 2.21, N120–Zr87 2.55", "NMe₂: N129–Zr87 2.03"], "rise_from_its_starting_place_Å": 0.91, "bader_charges_e": {"Zr87": 2.5, "N102": -1.23, "N111": -1.27, "N120": -1.23, "N129": -1.24, "sum over the ligands": -2.01}, "gap_eV": {"r²SCAN+rVV10": 2.51, "HSE06-D3(BJ)": 3.48}, "band_edges_from_the_vacuum_eV": {"r²SCAN+rVV10": {"highest_filled": -5.47, "lowest_empty": -2.96}, "HSE06-D3(BJ)": {"highest_filled": -6.09, "lowest_empty": -2.61}}, "dipole_e_Å": 1.24, "positions_Å": "F34 2.88 5.56 14.72; F41 4.20 7.78 15.20; Zr82 0.43 9.43 14.33; Zr87 2.91 6.63 16.60; Zr91 4.65 4.40 14.42; N102 3.89 7.72 18.01; C103 4.64 8.96 17.83; C104 4.10 7.22 19.36; H105 4.49 9.38 16.83; H106 4.32 9.71 18.56; H107 5.71 8.80 17.96; H108 5.17 7.19 19.61; H109 3.61 7.86 20.10; H110 3.71 6.21 19.47; N111 4.73 5.04 16.51; C112 6.00 5.73 16.87; C113 4.55 3.90 17.45; H114 5.93 6.11 17.88; H115 6.85 5.05 16.82; H116 6.18 6.57 16.20; H117 4.61 4.26 18.48; H118 3.59 3.42 17.30; H119 5.34 3.15 17.32; N120 1.01 8.25 16.11; C121 -0.27 7.63 16.55; C122 1.34 9.33 17.10; H123 -0.17 7.25 17.57; H124 -1.09 8.36 16.57; H125 -0.54 6.80 15.90; H126 1.51 8.89 18.09; H127 2.25 9.85 16.80; H128 0.53 10.06 17.19; N129 1.64 5.54 17.74; C130 0.88 4.51 17.03; C131 1.20 5.61 19.12; H132 1.06 3.52 17.45; H133 -0.20 4.72 17.08; H134 1.15 4.48 15.97; H135 1.52 4.72 19.69; H136 1.59 6.49 19.62; H137 0.11 5.64 19.18"}, {"state": "HNMe₂", "formula": "C₂H₇N", "bonded_neighbours_Å": {"H1": "N2 1.01"}, "bader_charges_e": {"H1": 0.34, "N2": -1.03}}, {"state": "HF", "formula": "HF", "bonded_neighbours_Å": {"H1": "F2 0.92"}, "bader_charges_e": {"H1": 0.72, "F2": -0.72}}, {"state": "the surface without its Zr atom and 4 F", "formula": "Zr₂₀F₈₀", "other_starts_relaxed_by_dft_lie_higher_by_eV": [0.04, 0.15, 0.18, 0.2], "bonded_neighbours_Å": {"F26": "Zr81 1.88", "F67": "Zr86 2.07, Zr82 2.27", "Zr82": "8 F at 1.87 to 2.27", "Zr86": "8 F at 2.04 to 2.71", "F34": "Zr90 1.88", "Zr100": "F20 1.88, F30 1.91, F47 2.07, F39 2.08, F45 2.10, F68 2.21", "Zr91": "F40 1.86, F33 2.06, F15 2.08, F19 2.12, F18 2.14, F1 2.26, F58 2.27"}, "gap_eV": {"r²SCAN+rVV10": 5.75, "HSE06-D3(BJ)": 7.24}, "dipole_e_Å": -0.05, "positions_Å": "F26 10.08 4.78 15.34; F34 16.35 15.96 15.55; F67 12.20 6.80 13.77; Zr81 9.21 3.91 13.92; Zr82 11.97 9.03 14.14; Zr86 11.76 6.28 11.81; Zr91 7.92 8.02 14.15; Zr100 13.15 12.91 14.83"}, {"state": "Zr(NMe₂)₄", "formula": "ZrC₈H₂₄N₄", "bonded_neighbours_Å": {"Zr1": "N11 2.06, N20 2.06, N2 2.06, N29 2.06"}, "bader_charges_e": {"Zr1": 2.36, "N2": -1.26, "N11": -1.26, "N20": -1.26, "N29": -1.26}, "homo_lumo_gap_eV": {"r²SCAN+rVV10": 4.14, "HSE06-D3(BJ)": 4.76}, "positions_Å": "Zr1 9.26 9.74 9.61; N2 9.88 7.98 8.73; C3 9.77 7.49 7.38; C4 10.68 7.11 9.57; H5 9.29 6.51 7.34; H6 10.75 7.39 6.89; H7 9.17 8.18 6.77; H8 10.22 6.11 9.66; H9 10.77 7.52 10.58; H10 11.70 6.97 9.18; N11 7.75 9.32 10.95; C12 7.00 10.46 11.42; C13 7.23 8.07 11.45; H14 7.03 10.55 12.51; H15 5.94 10.40 11.12; H16 7.40 11.39 11.00; H17 7.25 8.03 12.55; H18 7.82 7.23 11.07; H19 6.19 7.91 11.14; N20 10.82 10.63 10.61; C21 12.07 10.71 9.88; C22 10.94 11.12 11.96; H23 11.95 10.30 8.86; H24 12.87 10.13 10.37; H25 12.42 11.74 9.78; H26 11.26 12.17 11.98; H27 11.69 10.55 12.54; H28 9.99 11.04 12.48; N29 8.58 11.02 8.15; C30 9.11 12.26 7.64; C31 7.29 10.69 7.57; H32 8.44 13.11 7.85; H33 9.26 12.22 6.55; H34 10.08 12.47 8.10; H35 7.35 10.56 6.48; H36 6.54 11.48 7.76; H37 6.90 9.76 7.99"}, {"state": "ZrF₄", "formula": "ZrF₄", "bonded_neighbours_Å": {"Zr1": "F5 1.90, F3 1.90, F2 1.90, F4 1.90"}, "bader_charges_e": {"Zr1": 2.75, "F5": -0.69}}, {"state": "Ga(NMe₂)₃", "formula": "GaC₆H₁₈N₃", "bonded_neighbours_Å": {"Ga1": "N11 1.81, N20 1.81, N2 1.81"}, "bader_charges_e": {"Ga1": 1.65, "N20": -1.27}}, {"state": "GaF(NMe₂)₂", "formula": "GaC₄H₁₂N₂F", "bonded_neighbours_Å": {"Ga1": "F2 1.76, N3 1.79, N12 1.79"}, "bader_charges_e": {"Ga1": 1.75, "F2": -0.75, "N12": -1.28}}]}, "run_times": ["r²SCAN+rVV10 relaxation in our DFT code, with the learned potential PET-MAD choosing the steps, 22 runs (100 to 137 atoms): 66 to 1,199 s each on 16 vCPUs (AMD EPYC, AMD EPYC 9755, Intel Xeon).", "r²SCAN+rVV10 single point in our DFT code, with a search for lower electronic states, 22 runs (100 to 137 atoms): 83 to 688 s each on 16 vCPUs (AMD EPYC, AMD EPYC 9755, Intel Xeon, Intel Xeon 6975P-C).", "search for low forms with the learned potential PET-MAD and D3(BJ), 12 runs (100 to 137 atoms): 1,490 to 5,192 s each on 16 vCPUs (AMD EPYC, Intel Xeon).", "rev-vdW-DF2 single point in our DFT code, with a search for lower electronic states, 5 runs (100 to 137 atoms): 84 to 165 s each on 16 vCPUs (AMD EPYC, AMD EPYC 9755, Intel Xeon).", "RPBE single point in our DFT code, with a search for lower electronic states, 5 runs (100 to 137 atoms): 38 to 96 s each on 16 vCPUs (AMD EPYC, AMD EPYC 9755, Intel Xeon).", "HSE06-D3(BJ) single point in our DFT code, with a search for lower electronic states, 5 runs (100 to 137 atoms): 17 to 32 s each on one H100.", "ωB97M-V single point in our DFT code, with a search for lower electronic states, 5 runs (100 to 137 atoms): 43 to 83 s each on one H100.", "search for a molecule's low forms with the learned potential OrbMol-v2, 6 runs (2 to 37 atoms): 13 to 237 s each on 8 vCPUs (AMD EPYC, Intel Xeon).", "r²SCAN+rVV10 relaxation of a molecule in our DFT code, with the learned potential OrbMol-v2 choosing the steps, 6 runs (2 to 37 atoms): 12 to 55 s each on 16 vCPUs (AMD EPYC).", "r²SCAN+rVV10 single point of a molecule in our DFT code, with a search for lower electronic states, 3 runs (2 to 10 atoms): 32 to 44 s each on 8 vCPUs (AMD EPYC).", "rev-vdW-DF2 single point of a molecule in our DFT code, with a search for lower electronic states, 3 runs (2 to 10 atoms): 18 to 26 s each on 8 vCPUs (AMD EPYC).", "RPBE single point of a molecule in our DFT code, with a search for lower electronic states, 3 runs (2 to 10 atoms): 9 to 13 s each on 8 vCPUs (AMD EPYC).", "HSE06-D3(BJ) single point of a molecule in our DFT code, with a search for lower electronic states, 2 runs (2 to 10 atoms): 19 to 29 s each on 8 vCPUs (AMD EPYC).", "ωB97M-V single point of a molecule in our DFT code, with a search for lower electronic states, 2 runs (2 to 10 atoms): 66 to 83 s each on 8 vCPUs (AMD EPYC).", "r²SCAN+rVV10 single point of a molecule in our DFT code, with a search for lower electronic states, 3 runs (20 to 37 atoms): 36 to 82 s each on 16 vCPUs (AMD EPYC).", "rev-vdW-DF2 single point of a molecule in our DFT code, with a search for lower electronic states, 3 runs (20 to 37 atoms): 24 to 35 s each on 16 vCPUs (AMD EPYC).", "RPBE single point of a molecule in our DFT code, with a search for lower electronic states, 3 runs (20 to 37 atoms): 15 to 33 s each on 16 vCPUs (AMD EPYC, Intel Xeon).", "HSE06-D3(BJ) single point of a molecule in our DFT code, with a search for lower electronic states (37 atoms): 80 s on 16 vCPUs (AMD EPYC).", "ωB97M-V single point of a molecule in our DFT code, with a search for lower electronic states (37 atoms): 266 s on 16 vCPUs (AMD EPYC).", "HSE06-D3(BJ) single point of a molecule in our DFT code, with a search for lower electronic states, 3 runs (5 to 28 atoms): 12 to 15 s each on one H200.", "ωB97M-V single point of a molecule in our DFT code, with a search for lower electronic states, 3 runs (5 to 28 atoms): 14 to 29 s each on one H200."]}